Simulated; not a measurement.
{"formula": "NaBa2OsO6", "space_group": "Fm-3m", "property": "a calculation that gave no result", "of": {"calculation": "magnetocrystalline anisotropy", "settings": {"functional": "r2SCAN", "self-consistent": false}}, "method": {"name": "magnetocrystalline anisotropy, for the crystal as relaxed in r²SCAN", "program": "dft"}, "notes": ["The remaining notes are on the crystal's structure and ground state.", "Without a U, r²SCAN can turn an insulating oxide or halide with moments into a metal.", "The magnetic orders were compared without spin–orbit coupling, which is strong on Os, and can change which is lowest.", "r²SCAN can give a metal moments that are too large, or that the real one lacks, and can choose the wrong order."], "caution": "The crystal's structure or ground state is in some doubt; see the notes after the results.", "structure": {"cell": {"a": 8.278}, "sites": [["Na", "4a", 0, 0, 0], ["Ba", "8c", 0.25, 0.25, 0.25], ["Os", "4b", 0.5, 0.5, 0.5], ["O", "24e", 0.2728, 0, 0]], "relaxed_in": "r²SCAN", "starting_structure": "a measured one from the Crystallography Open Database"}, "ground_state": {"method": "r²SCAN", "program": "dft", "energy_above_hull_meV_per_atom": 0, "magnetic_order": "ferromagnetic"}, "notes_on_the_results": {"notes": ["No orbital moments are given, since the spins' response to spin–orbit coupling could not be solved. By its cubic symmetry the crystal has no anisotropy of second order.", "The remaining notes are on the crystal's structure and ground state.", "The Os ions lie on a symmetry axis and, by a rough count from the net moment, may have their d level partly filled. Uniform strains that split it led to no clearly lower state, but no run started from a Jahn–Teller distortion that alternates from ion to ion. So r²SCAN could have missed a gap that needs such a distortion, or an order of the orbitals or charges."]}, "run_times": {"this_calculation": ["r²SCAN single point with force-theorem magnetic anisotropy, stopped by an error (10 atoms, 7×7×7 k-mesh, spin-polarised): 12 s on 16 vCPUs (AMD EPYC)."]}}